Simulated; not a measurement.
{"material": "amorphous SiO₂/largely crystalline HfO₂ with an oxide layer of 50% Bi and 50% Zr", "family": "dipole layers between amorphous silica and largely crystalline hafnia", "design": {"dopant": "Bi", "codopant": "Zr", "share": 50}, "added_cations_1e14_per_cm2": {"Bi": 3.63, "Zr": 3.63}, "method": "Learned potentials made this structure. NEP89 quenched the two films, and PET-MAD relaxed them, and then, with every mass set to 25 u, melted the middle of the stack at 5000 K, held it at 3200 K for 4.5 ps, cooled it to 1400 K in 9 ps and then to 100 K, and relaxed it. r²SCAN at 500 eV (PAW, Γ point, dipole correction) then relaxed it for up to 12 steps, towards 0.12 eV/Å. Atoms tagged 0 stayed where the potentials put them, and those tagged 2 moved as one body. The undoped stacks' and crystalline oxides' values were calculated beforehand in the DFT code, with the same PAW files. A threshold shift is the vacuum step of a blank, which is the same stack with a layer of HfO₂, less this stack's.", "check_against_measurements": "This method missed its check: for six elements, differences between mean shifts were 0.32 V off, where 0.25 was allowed and predicting no change gives 0.44. That supports a large change's direction, and not its size. The other quantities are unchecked. No measured shift was compared for Bi. No measured shift was compared for Zr.", "limits": "There is no silicon channel, gate metal or fixed charge, and the layer was put at the interface by hand. The potentials have no explicit long-range electrostatics. PET-MAD's energies favour large dipoles more than r²SCAN's do, so it probably exaggerates differences between layers. The slab's free faces can set its gap. The melt's height is fixed by an assumed volume for each oxide, which the added thickness mostly repeats.", "note": "This is one small glass. Its step scatters from glass to glass by 0.6 to 1.2 V, depending on the layer, so only the mean of many is a prediction. A state's shares are as the DFT code divides it among the atoms, and another division would give other shares.", "zero_of_the_shifts": "The blank only adds HfO₂ to HfO₂, which should shift nothing, yet its vacuum step lies 0.26 ± 0.05 V from that of the stack with no layer, for an unknown cause. So the zero of these shifts is unsure by about that much, and those from the blank were mostly more negative than the measured ones.", "threshold_shift_of_all_cells_V": {"mean": -0.333, "standard_error": 0.068, "cells": 127, "mean_from_the_stack_with_no_layer": -0.069}, "r2SCAN": {"vacuum_step_hafnia_less_silica_eV": -1.247, "slab_gap_eV": 3.642, "highest_filled_state_shares": {"Si": 0.0, "O": 0.8, "Hf": 0.01, "Bi": 0.15, "Zr": 0.03}, "lowest_empty_state_shares": {"Si": 0.01, "O": 0.43, "Hf": 0.29, "Bi": 0.17, "Zr": 0.1}, "threshold_shift_V": -0.531, "largest_force_left_eV_per_angstrom": 0.089, "dopants": {"Bi": {"effective_coordination_number": 4.4, "oxygen_bond_angstrom": 2.247, "share_of_its_oxygens_on_Si": 0.2, "share_of_its_oxygens_on_Hf": 0.6}, "Zr": {"effective_coordination_number": 5.08, "oxygen_bond_angstrom": 2.068, "share_of_its_oxygens_on_Si": 0.17, "share_of_its_oxygens_on_Hf": 0.56}}, "Si_O_Si_bridges": 45, "oxygens_on_one_Si": 6, "O_O_bonds": 0}, "structure_from_the_learned_potentials": {"cell_angstrom": [10.5, 10.5, 29.0], "elements": "Si O O Si O O O O O O O O O O Si O O O O Si O Si O Si O O O Si O O Si O Si Si O O O O O Si O O Si Si Si Si Si O O O O O O Si Si O O O Si Si Si Si O O O O O O Si Si O O O O O Hf O O Hf Hf O O O Hf Hf O Hf O Hf O O Hf O O O O O O O O O O Hf Hf O Hf O Hf Hf Hf O O Hf O O O O O O O O Hf O O O O O O Hf O O Hf O Hf Hf O Hf O Hf Hf Hf O O O O O O O Bi Bi Bi O O O O O Bi Zr Zr Zr O Zr O O O O", "tags": "0110000011001011011111110101001001100110111010111110011011000011000001101222211212122212221112222212212111211111211122111211212112221111222121221111111111111111111111", "positions_angstrom": [[5.218, 5.362, 7.831], [1.282, 6.012, 11.392], [10.235, 1.914, 9.026], [4.324, 3.213, 5.942], [1.137, 1.319, 5.758], [6.629, 0.207, 5.96], [0.399, 10.289, 7.912], [4.559, 6.758, 7.272], [2.438, 3.831, 12.446], [3.064, 1.236, 12.527], [2.836, 3.386, 5.3], [2.194, 7.564, 6.488], [0.671, 8.123, 9.909], [7.838, 1.337, 8.078], [1.062, 2.836, 9.077], [9.424, 6.157, 9.938], [4.456, 1.588, 6.071], [9.103, 9.497, 9.597], [6.023, 7.097, 11.724], [10.285, 0.781, 13.353], [5.491, 5.576, 9.411], [4.47, 9.796, 9.235], [4.022, 0.385, 10.342], [6.237, 3.253, 12.805], [0.028, 6.51, 5.34], [9.832, 10.33, 12.116], [10.154, 7.907, 7.493], [0.048, 6.923, 10.872], [5.563, 3.87, 5.066], [4.366, 4.037, 7.365], [1.995, 2.365, 11.979], [4.326, 9.26, 6.12], [7.028, 4.199, 5.768], [9.541, 4.876, 8.966], [9.771, 7.346, 12.22], [3.38, 8.829, 8.484], [7.637, 2.713, 5.976], [5.537, 8.813, 9.934], [5.595, 1.831, 12.187], [1.472, 2.885, 6.037], [3.818, 5.793, 11.369], [7.463, 9.384, 11.658], [6.015, 8.707, 11.473], [0.607, 7.782, 6.17], [2.522, 5.442, 12.26], [0.201, 0.11, 6.291], [8.665, 10.228, 10.983], [6.084, 4.416, 11.664], [0.56, 2.055, 12.694], [5.352, 3.667, 14.107], [2.962, 9.983, 16.023], [1.792, 2.91, 7.628], [9.182, 0.542, 5.979], [5.386, 5.719, 11.033], [8.644, 2.08, 9.263], [9.522, 5.233, 7.389], [8.429, 3.703, 9.299], [1.938, 2.338, 10.347], [10.381, 8.952, 8.725], [7.81, 1.194, 6.476], [5.103, 0.162, 6.512], [3.623, 8.076, 7.059], [0.525, 4.329, 9.339], [8.229, 1.262, 10.606], [5.194, 0.178, 8.12], [0.514, 9.245, 5.456], [6.644, 5.122, 7.063], [0.252, 3.848, 5.564], [9.777, 5.136, 5.802], [4.473, 0.698, 11.879], [2.663, 6.105, 13.723], [8.309, 4.967, 5.08], [10.44, 9.854, 20.074], [5.368, 8.474, 22.109], [5.369, 5.756, 21.925], [1.872, 7.01, 23.506], [1.87, 5.756, 21.925], [1.286, 1.605, 18.226], [8.865, 6.041, 19.809], [5.366, 1.754, 23.498], [3.689, 9.98, 20.388], [3.616, 0.462, 23.863], [10.373, 4.929, 14.467], [7.117, 9.592, 22.395], [0.118, 4.347, 22.412], [1.866, 3.23, 22.116], [3.522, 8.223, 17.861], [7.115, 2.902, 23.932], [8.865, 1.755, 23.501], [8.868, 3.233, 22.12], [2.069, 9.526, 18.54], [0.038, 3.217, 18.642], [7.037, 1.895, 20.037], [7.117, 8.156, 23.929], [1.862, 0.506, 21.912], [8.872, 5.761, 21.931], [8.865, 0.508, 21.912], [1.87, 8.477, 22.108], [0.16, 7.092, 20.031], [0.116, 2.901, 23.934], [5.366, 0.504, 21.911], [8.948, 4.642, 18.327], [3.618, 4.344, 22.405], [1.937, 0.583, 19.844], [0.127, 4.592, 20.267], [5.359, 6.007, 19.767], [3.62, 8.158, 23.927], [1.863, 5.842, 19.742], [7.224, 3.338, 18.516], [1.371, 1.048, 16.33], [7.197, 4.595, 20.253], [3.654, 4.625, 20.177], [5.369, 7.008, 23.508], [7.092, 7.112, 19.992], [10.459, 9.996, 17.007], [0.007, 1.945, 20.252], [7.115, 0.46, 23.868], [3.621, 5.713, 23.88], [3.532, 1.89, 19.651], [7.47, 10.011, 17.071], [1.647, 7.049, 17.971], [3.619, 9.593, 22.391], [7.35, 3.535, 16.332], [8.563, 8.453, 14.825], [7.119, 5.713, 23.885], [3.214, 1.973, 16.621], [8.869, 8.479, 22.117], [7.127, 9.854, 20.064], [8.835, 0.851, 19.885], [5.368, 3.229, 22.113], [0.126, 5.714, 23.888], [1.865, 1.754, 23.499], [8.851, 2.024, 18.246], [5.234, 0.751, 19.764], [6.991, 8.591, 18.47], [0.692, 7.527, 15.096], [0.12, 9.595, 22.393], [0.113, 0.46, 23.868], [8.871, 7.012, 23.513], [0.272, 8.486, 18.518], [7.118, 4.347, 22.41], [4.953, 9.923, 18.095], [3.616, 2.902, 23.929], [0.123, 8.158, 23.927], [9.029, 1.167, 14.351], [0.756, 0.049, 14.447], [5.003, 9.692, 12.386], [5.514, 2.05, 17.998], [4.876, 0.72, 16.304], [5.9, 5.059, 15.598], [1.934, 5.576, 15.774], [0.104, 2.622, 16.118], [3.347, 7.386, 15.994], [8.848, 7.75, 18.246], [3.803, 4.55, 16.432], [7.959, 5.523, 14.622], [2.41, 8.567, 14.424], [8.908, 10.077, 15.744], [9.478, 6.785, 14.116], [8.906, 3.593, 14.872], [5.546, 4.604, 18.315], [3.759, 3.47, 18.151], [1.802, 4.317, 18.312], [5.473, 7.363, 18.014], [3.573, 7.099, 19.625], [7.785, 3.143, 13.242]]}, "structure_after_r2SCAN": {"cell_angstrom": [10.5, 10.5, 29.0], "elements": "Si O O Si O O O O O O O O O O Si O O O O Si O Si O Si O O O Si O O Si O Si Si O O O O O Si O O Si Si Si Si Si O O O O O O Si Si O O O Si Si Si Si O O O O O O Si Si O O O O O Hf O O Hf Hf O O O Hf Hf O Hf O Hf O O Hf O O O O O O O O O O Hf Hf O Hf O Hf Hf Hf O O Hf O O O O O O O O Hf O O O O O O Hf O O Hf O Hf Hf O Hf O Hf Hf Hf O O O O O O O Bi Bi Bi O O O O O Bi Zr Zr Zr O Zr O O O O", "tags": "0110000011001011011111110101001001100110111010111110011011000011000001101222211212122212221112222212212111211111211122111211212112221111222121221111111111111111111111", "positions_angstrom": [[5.218, 5.362, 7.831], [1.176, 5.986, 11.329], [10.227, 1.906, 9.036], [4.324, 3.213, 5.942], [1.137, 1.319, 5.758], [6.629, 0.207, 5.96], [0.399, 10.289, 7.912], [4.559, 6.758, 7.272], [2.378, 3.832, 12.395], [3.019, 1.236, 12.503], [2.836, 3.386, 5.3], [2.194, 7.564, 6.488], [0.671, 8.147, 9.906], [7.838, 1.337, 8.078], [1.05, 2.833, 9.065], [9.378, 6.179, 9.872], [4.456, 1.588, 6.071], [9.033, 9.439, 9.519], [5.917, 7.095, 11.734], [10.207, 0.767, 13.165], [5.511, 5.619, 9.388], [4.463, 9.788, 9.218], [3.927, 0.333, 10.316], [6.141, 3.217, 12.681], [0.028, 6.51, 5.34], [9.855, 10.275, 11.938], [10.154, 7.907, 7.493], [-0.012, 6.939, 10.81], [5.563, 3.87, 5.066], [4.366, 4.037, 7.365], [1.96, 2.363, 11.92], [4.326, 9.26, 6.12], [7.028, 4.199, 5.768], [9.525, 4.866, 8.956], [9.675, 7.41, 12.109], [3.38, 8.829, 8.484], [7.637, 2.713, 5.976], [5.535, 8.821, 9.921], [5.546, 1.798, 12.038], [1.472, 2.885, 6.037], [3.717, 5.789, 11.228], [7.428, 9.362, 11.636], [5.971, 8.702, 11.466], [0.607, 7.782, 6.17], [2.444, 5.433, 12.152], [0.201, 0.11, 6.291], [8.611, 10.182, 10.9], [5.973, 4.414, 11.591], [0.489, 2.055, 12.544], [5.222, 3.571, 13.968], [2.813, 9.969, 15.804], [1.792, 2.91, 7.628], [9.182, 0.542, 5.979], [5.303, 5.735, 10.992], [8.634, 2.075, 9.263], [9.522, 5.233, 7.389], [8.417, 3.697, 9.303], [1.973, 2.335, 10.293], [10.381, 8.952, 8.725], [7.81, 1.194, 6.476], [5.103, 0.162, 6.512], [3.623, 8.076, 7.059], [0.504, 4.32, 9.339], [8.188, 1.231, 10.577], [5.194, 0.178, 8.12], [0.514, 9.245, 5.456], [6.644, 5.122, 7.063], [0.252, 3.848, 5.564], [9.777, 5.136, 5.802], [4.406, 0.677, 11.827], [2.592, 6.137, 13.586], [8.309, 4.967, 5.08], [10.223, 9.884, 19.788], [5.14, 8.51, 21.811], [5.141, 5.791, 21.626], [1.643, 7.045, 23.208], [1.642, 5.792, 21.626], [1.074, 1.648, 17.978], [8.646, 6.082, 19.516], [5.138, 1.79, 23.2], [3.473, 9.999, 20.079], [3.388, 0.497, 23.564], [10.243, 4.945, 14.239], [6.889, 9.627, 22.097], [-0.11, 4.382, 22.114], [1.637, 3.265, 21.818], [3.323, 8.279, 17.61], [6.886, 2.937, 23.634], [8.637, 1.79, 23.202], [8.639, 3.268, 21.821], [1.834, 9.574, 18.246], [-0.178, 3.252, 18.376], [6.828, 1.924, 19.759], [6.889, 8.191, 23.63], [1.633, 0.541, 21.613], [8.644, 5.796, 21.632], [8.636, 0.543, 21.613], [1.642, 8.512, 21.81], [-0.06, 7.126, 19.755], [-0.113, 2.936, 23.636], [5.138, 0.539, 21.612], [8.738, 4.684, 18.036], [3.389, 4.38, 22.107], [1.726, 0.61, 19.564], [-0.092, 4.63, 19.974], [5.14, 6.038, 19.478], [3.391, 8.193, 23.629], [1.645, 5.879, 19.457], [7.015, 3.36, 18.245], [1.2, 1.039, 16.108], [6.978, 4.635, 19.958], [3.436, 4.654, 19.88], [5.14, 7.043, 23.209], [6.871, 7.151, 19.72], [10.225, 10.027, 16.76], [-0.237, 1.986, 19.982], [6.886, 0.495, 23.569], [3.393, 5.748, 23.581], [3.325, 1.913, 19.375], [7.256, 10.078, 16.841], [1.437, 7.088, 17.703], [3.39, 9.628, 22.093], [7.141, 3.54, 16.104], [8.322, 8.418, 14.664], [6.891, 5.748, 23.587], [3.025, 1.959, 16.375], [8.641, 8.514, 21.819], [6.899, 9.882, 19.784], [8.622, 0.877, 19.592], [5.14, 3.264, 21.815], [-0.102, 5.749, 23.59], [1.636, 1.79, 23.201], [8.645, 2.06, 17.962], [5.029, 0.776, 19.482], [6.774, 8.61, 18.203], [0.528, 7.587, 14.891], [-0.109, 9.63, 22.095], [-0.115, 0.495, 23.57], [8.643, 7.047, 23.215], [0.052, 8.51, 18.242], [6.889, 4.382, 22.112], [4.768, 9.95, 17.815], [3.387, 2.937, 23.63], [-0.106, 8.193, 23.628], [8.899, 1.109, 14.086], [0.677, 0.041, 14.249], [4.95, 9.687, 12.366], [5.31, 2.069, 17.723], [4.718, 0.749, 16.031], [5.714, 5.06, 15.38], [1.774, 5.601, 15.584], [-0.073, 2.62, 15.86], [3.194, 7.404, 15.783], [8.629, 7.769, 17.964], [3.609, 4.508, 16.151], [7.827, 5.52, 14.506], [2.267, 8.572, 14.195], [8.681, 10.082, 15.503], [9.326, 6.796, 13.969], [8.783, 3.616, 14.706], [5.333, 4.63, 18.028], [3.547, 3.486, 17.892], [1.594, 4.352, 18.026], [5.26, 7.386, 17.746], [3.354, 7.13, 19.36], [7.694, 3.144, 13.08]]}, "run_times": ["melt and quench of 2 cells with the learned potential PET-MAD, 64 runs (166 atoms): 2,964 to 5,564 s each on 4 vCPUs (AMD EPYC).", "r²SCAN relaxation, 128 runs (166 atoms): 110 to 725 s each on 16 vCPUs (AMD EPYC, Intel Xeon).", "HSE06 single point, 4 runs (166 atoms): 494 to 808 s each on 16 vCPUs (AMD EPYC, Intel Xeon)."]}